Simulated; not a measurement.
{"formula": "CaAl2Si3O10", "space_group": "Cc", "property": "effective masses", "method": {"name": "r²SCAN without spin–orbit coupling or phonons, as the bare bands' conductivity masses, averaged over each edge's carriers at 300 K", "program": "The DFT code and BoltzTraP2 26.3.1", "known_error": "We have no test on bands as narrow as its holes', whose masses depend strongly on the functional, and whose real carriers often hop as small polarons, while in our tests the electrons' masses of 12 semiconductors were 8% off HSE06's."}, "notes": ["A carrier's mass is the harmonic mean over directions.", "The distance to the next band is the least at one k-point, among the states within 0.1 eV of the edge.", "Values are capped at 50 mₑ. A heavier mass is only rough, and the interpolation's noise can make it far too light.", "Coordinates of k are in the reciprocal axes of the conventional cell.", "The remaining notes are on the crystal's structure and ground state.", "The gap in r²SCAN is typically 20 to 30% too narrow, by our tests."], "structure": {"cell": {"a": 6.537, "b": 16.21, "c": 8.981, "beta": 106.39}, "sites": [["Ca", "4a", 0, 0.1147, 0], ["Al", "4a", 0.0192, 0.4001, 0.3693], ["Al", "4a", 0.371, 0.151, 0.4375], ["Si", "4a", 0.0735, 0.1129, 0.6615], ["Si", "4a", 0.191, 0.4884, 0.1134], ["Si", "4a", 0.1971, 0.2657, 0.1932], ["O", "4a", 0.028, 0.4359, 0.981], ["O", "4a", 0.0323, 0.2621, 0.0202], ["O", "4a", 0.1007, 0.3037, 0.3236], ["O", "4a", 0.1616, 0.4146, 0.5656], ["O", "4a", 0.1775, 0.1408, 0.5326], ["O", "4a", 0.1761, 0.463, 0.2827], ["O", "4a", 0.2411, 0.0949, 0.8323], ["O", "4a", 0.2567, 0.1691, 0.2361], ["O", "4a", 0.4097, 0.3203, 0.1995], ["O", "4a", 0.4429, 0.4744, 0.1106]], "relaxed_in": "r²SCAN", "starting_structure": "a calculated one from the Open Quantum Materials Database"}, "values": {"electron_mass_mₑ": 0.54, "electron_masses_by_direction_mₑ": {"at 12° from the normal to the bc plane": 0.52, "at 12° from c": 0.55, "along b": 0.56}, "electron_density_of_states_mass_mₑ": 0.54, "effective_density_of_conduction_states_at_300_K_per_cm3": 9.8e+18, "conduction_bottom_at": "Γ", "distance_to_the_next_conduction_band_eV": 1.27, "hole_mass_mₑ": 14, "hole_masses_by_direction_mₑ": {"at 2° from c": 5.0, "at 2° from the normal to the bc plane": "over 50", "along b": "over 50"}, "hole_density_of_states_mass_mₑ": 15, "effective_density_of_valence_states_at_300_K_per_cm3": 1.4e+21, "valence_top_at": "zone-boundary point k = (0.5, 0.5, 0)", "distance_to_the_next_valence_band_eV": 0.0}, "ground_state": {"method": "r²SCAN", "program": "dft", "energy_above_hull_meV_per_atom": 83, "magnetic_order": "none"}, "notes_on_the_results": {"notes": ["Holes, whose edge lies at the zone-boundary point k = (0.5, 0.5, 0): 5.04 mₑ at 2° from c, 59 at 2° from the normal to the bc plane and 270 along b, with a harmonic mean of 13.7. Their density-of-states mass, with all bands and valleys, is 14.8 mₑ. At the edge's own wavevector, the next band lies 0.29 eV lower. Among the states within 0.1 eV of the edge, that vertical distance falls to zero."]}, "run_times": {"this_property": ["r²SCAN single point with band energies, 5 runs (32 atoms, 24 k-points): from 16 s (bands at 47 k-points) to 1.7 min (bands at 320 k-points) on 16 vCPUs, summing to 4.5 min.", "r²SCAN single point with band energies (32 atoms, 24 k-points, bands at 1 k-point): 16 s on 4 vCPUs (AMD EPYC).", "BoltzTraP2, band interpolation and Boltzmann transport (32 atoms, 5 bands, 505 irreducible k-points): 7 s on 4 vCPUs (Intel Xeon).", "Together these used 73 vCPU-minutes."]}}